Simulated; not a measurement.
{"conductor": "MoP (WC type)", "space_group": "P-6m2 (187)", "shape": "a free-standing (10-10) film whose faces are the two unlike sides of one cut, with the upper ending in P", "atoms_in_the_bare_cut's_repeat": "Mo4P4", "cover_on_the_upper_face": "O", "nominal_thickness_nm_at_r²SCAN's_lattice": 1.12, "series": ["The (10-10) films of MoP (WC type) whose faces are the two unlike sides of one cut, with the upper ending in P, with O on the upper face", "Covers on the 1.12 nm (10-10) film of MoP (WC type) whose faces are the two unlike sides of one cut, with the upper ending in P"], "about": "The ballistic conductance counts the channels that are open along the current, with the atoms at rest. It's the most that this perfect periodic structure could pass, with ideal contacts, and isn't a resistivity: a real line conducts far less once it's longer than a mean free path, and roughness can scatter its surface's states most.", "method": "Plane-wave PAW DFT in VASP, in r²SCAN, PBEsol, RPBE and PBEsol+SOC, at 450 eV, with the datasets O, P and Mo_pv, about 13 Å of vacuum and no dipole correction. The structure is r²SCAN's, and in PBEsol and RPBE it's scaled evenly to that method's own bulk volume, without being relaxed again. PBEsol+SOC adds spin–orbit coupling to PBEsol's converged potential, without further self-consistency. The self-consistent run, which gives the work function, has a Gaussian smearing of 0.06 eV, and k-points that span 60 Å or more. In its fixed potential we took the bands and their slopes at 1326 k-points in r²SCAN, on a mesh that is 2 times as fine near the Fermi level. Our own script then continued each level linearly across its cell of that mesh, found the chemical potential at 300 K, and averaged the number of open channels over the electrons' energies. The bulk's values are calculated likewise, along the same direction. The nominal thickness is that of a layer that holds the conductor's atoms at the bulk's mean volume for an atom. The adsorption energy is over the bare film and half of a molecule of O2, at 0 K and with no zero-point energy, so a negative one binds. 1 fΩ m² is 10⁻¹⁵ Ω m², and one quantum is 77.5 µS.", "structure_found_by": "It's a flat cut through the crystal. It keeps r²SCAN's bulk lattice along its plane, in the shortest repeat. PBEsol relaxed all its atoms, both as cut and from a shaken start with no symmetry. The shaken one ended no lower, to within 5 meV, so r²SCAN then relaxed the other. Longer repeats and other packings weren't searched, so it needn't be the lowest form, and a real film might reconstruct or break up. One O atom in each repeat was then set on the upper face at 6 places in turn, and the whole film was shaken and relaxed in PBEsol. Those ended up to 0.21 eV apart, and r²SCAN relaxed the lowest, in any symmetry that it nearly had and that cost it no energy. It did the same for the next that was over 0.02 eV higher, and this is the lower of the two. Other coverages, other orders and starts beneath the face weren't tried. The cover has one atom in each repeat of the bare film, or 9.7 per nm². It's perfectly ordered, so it changes the bands but scatters nothing. Its atoms lie 3.2 Å apart, in rows that are 3.2 Å apart and run at 0° to [0001] and 90° to [1-210]. r²SCAN's relaxation has 0.1 eV of smearing, and k-points that span 40 Å or more. With those it also tried a start with parallel moments and one with mixed signs. No moment of 0.1 μB stayed that lowers the cell by 3 meV, so the final runs start with no spin.", "tests": "Our sums gave free electrons' exact conductance within 1% in one, two and three dimensions, but they can miscount at a node or a small gap, usually upwards, unless the mesh there is very fine. Several metals' bulk conductances are within about 1% of those that a second code, our DFT code, gave by another method, and CoSi's and CuAl2's within 3%. A finer mesh moved most tested bulks' by at most about 1%. In seven films, of Cu, Ru, Mo, NiAl, MoP, CoSi and NbAs, a cutoff of 600 eV, 5 Å more vacuum, denser k-points or a finer mesh for the bands moved r²SCAN's conductance by at most 1.1%, its excess energy by 0.4% and its work function by 0.03 eV (0.7%). ", "lab_check": "The conductance hasn't been checked against measurements. The work functions missed our check, on 24 clean faces of ten elements, in films of 1.5 nm or more, against Derry, Kern and Worth's recommended values (as arXiv:1902.07811 quotes them). On average r²SCAN's were 0.28 eV (5.9%) off, PBEsol's 0.20 eV (4.2%) and RPBE's 0.41 eV (8.7%), mostly too low, where our mark was 5%. Their changes between faces were 38 to 43% off, against a mark of 35%, though about 89% had the right sign.", "results": {"r²SCAN": {"ballistic_conductance_along": {"[0001]": {"in_quanta_of_2e2_over_h_per_nm_of_width": 6.54, "per_area_of_the_cross_section_per_fOhm_m2": 0.452, "the_bulk's_per_fOhm_m2": 0.734, "over_the_bulk's": 0.615, "over_the_bare_film's": 0.811, "quanta_with_the_chemical_potential_shifted_by_eV": {"-0.2": 7.47, "-0.1": 6.92, "+0.1": 6.74, "+0.2": 6.59}, "conductivity_over_the_bulk's_if_all_states_had_one_lifetime": 0.326}, "[1-210]": {"in_quanta_of_2e2_over_h_per_nm_of_width": 7.0, "per_area_of_the_cross_section_per_fOhm_m2": 0.484, "the_bulk's_per_fOhm_m2": 0.6, "over_the_bulk's": 0.807, "over_the_bare_film's": 0.874, "quanta_with_the_chemical_potential_shifted_by_eV": {"-0.2": 6.72, "-0.1": 6.91, "+0.1": 7.04, "+0.2": 7.01}, "conductivity_over_the_bulk's_if_all_states_had_one_lifetime": 0.59}}, "density_of_states_at_the_chemical_potential_per_eV_and_atom_of_the_conductor": 0.442, "the_bulk's_density_of_states": 0.369, "mean_of_the_two_faces'_work_functions_eV": 5.51, "adsorption_energy_eV_per_atom": -2.06}, "PBEsol": {"lengths_scaled_by": 0.993, "ballistic_conductance_along": {"[0001]": {"in_quanta_of_2e2_over_h_per_nm_of_width": 6.9, "per_area_of_the_cross_section_per_fOhm_m2": 0.48, "the_bulk's_per_fOhm_m2": 0.758, "over_the_bulk's": 0.633, "over_the_bare_film's": 0.783, "quanta_with_the_chemical_potential_shifted_by_eV": {"-0.2": 7.75, "-0.1": 7.52, "+0.1": 7.28, "+0.2": 6.88}, "conductivity_over_the_bulk's_if_all_states_had_one_lifetime": 0.341}, "[1-210]": {"in_quanta_of_2e2_over_h_per_nm_of_width": 7.38, "per_area_of_the_cross_section_per_fOhm_m2": 0.514, "the_bulk's_per_fOhm_m2": 0.628, "over_the_bulk's": 0.819, "over_the_bare_film's": 0.909, "quanta_with_the_chemical_potential_shifted_by_eV": {"-0.2": 7.23, "-0.1": 7.25, "+0.1": 7.56, "+0.2": 7.44}, "conductivity_over_the_bulk's_if_all_states_had_one_lifetime": 0.606}}, "density_of_states_at_the_chemical_potential_per_eV_and_atom_of_the_conductor": 0.463, "the_bulk's_density_of_states": 0.384, "mean_of_the_two_faces'_work_functions_eV": 5.55, "adsorption_energy_eV_per_atom": -2.06}, "RPBE": {"lengths_scaled_by": 1.0061, "ballistic_conductance_along": {"[0001]": {"in_quanta_of_2e2_over_h_per_nm_of_width": 6.64, "per_area_of_the_cross_section_per_fOhm_m2": 0.456, "the_bulk's_per_fOhm_m2": 0.737, "over_the_bulk's": 0.62, "over_the_bare_film's": 0.787, "quanta_with_the_chemical_potential_shifted_by_eV": {"-0.2": 7.34, "-0.1": 7.31, "+0.1": 6.97, "+0.2": 6.73}, "conductivity_over_the_bulk's_if_all_states_had_one_lifetime": 0.33}, "[1-210]": {"in_quanta_of_2e2_over_h_per_nm_of_width": 7.11, "per_area_of_the_cross_section_per_fOhm_m2": 0.488, "the_bulk's_per_fOhm_m2": 0.604, "over_the_bulk's": 0.808, "over_the_bare_film's": 0.871, "quanta_with_the_chemical_potential_shifted_by_eV": {"-0.2": 6.85, "-0.1": 7.04, "+0.1": 7.27, "+0.2": 7.19}, "conductivity_over_the_bulk's_if_all_states_had_one_lifetime": 0.597}}, "density_of_states_at_the_chemical_potential_per_eV_and_atom_of_the_conductor": 0.489, "the_bulk's_density_of_states": 0.408, "mean_of_the_two_faces'_work_functions_eV": 5.33, "adsorption_energy_eV_per_atom": -1.69}, "PBEsol+SOC": {"lengths_scaled_by": 0.993, "ballistic_conductance_along": {"[0001]": {"in_quanta_of_2e2_over_h_per_nm_of_width": 7.1, "per_area_of_the_cross_section_per_fOhm_m2": 0.494, "the_bulk's_per_fOhm_m2": 0.757, "over_the_bulk's": 0.653, "over_the_bare_film's": 0.829, "quanta_with_the_chemical_potential_shifted_by_eV": {"-0.2": 7.91, "-0.1": 7.48, "+0.1": 7.26, "+0.2": 6.92}, "conductivity_over_the_bulk's_if_all_states_had_one_lifetime": 0.35}, "[1-210]": {"in_quanta_of_2e2_over_h_per_nm_of_width": 7.3, "per_area_of_the_cross_section_per_fOhm_m2": 0.508, "the_bulk's_per_fOhm_m2": 0.627, "over_the_bulk's": 0.809, "over_the_bare_film's": 0.909, "quanta_with_the_chemical_potential_shifted_by_eV": {"-0.2": 7.31, "-0.1": 7.27, "+0.1": 7.46, "+0.2": 7.3}, "conductivity_over_the_bulk's_if_all_states_had_one_lifetime": 0.597}}, "density_of_states_at_the_chemical_potential_per_eV_and_atom_of_the_conductor": 0.464, "the_bulk's_density_of_states": 0.385}}, "agreement_on_the_conductance_per_area": {"[0001]": {"range_across_methods_as_percent_of_their_mean": 9, "it_is": "below the bulk's in every method"}, "[1-210]": {"range_across_methods_as_percent_of_their_mean": 6, "it_is": "below the bulk's in every method"}}, "inside_the_film": {"about": "In r²SCAN. The shares of the conductance along [0001] weigh each state by its projections on the atoms' spheres, which favour d orbitals.", "layers": 8, "spacings_of_the_top_layers_in_the_bulk_and_here_A": [[0.934, 0.937], [1.868, 1.843], [0.934, 0.908]], "the_cover": {"atoms_per_nm2": 9.7, "height_over_the_conductor's_highest_atom_A": 1.16, "bonds_within_1.25_times_its_shortest_A": {"P": [1.54]}, "percent_of_the_conductance": 1.7}, "percent_of_the_conductance_by_layer_from_the_top": [["P", 1.5], ["Mo", 21.4], ["P", 1.7], ["Mo", 21.8], ["P", 1.1], ["Mo", 13.2], ["P", 2.0], ["Mo", 35.6]]}, "structure_in_r²SCAN": {"repeat_A": [[3.1801, 0.0, 0.0], [0.0, 3.2359, 0.0]], "currents'_directions": {"[0001]": [1.0, 0.0, 0.0], "[1-210]": [0.0, -1.0, 0.0]}, "atoms_A": [["Mo", 3.255, -1.631, 7.716], ["P", 1.665, -0.013, 8.354], ["Mo", 3.255, -0.015, 10.254], ["P", 1.663, -1.632, 11.219], ["Mo", 3.254, -1.627, 13.114], ["P", 1.661, -0.014, 14.021], ["Mo", 3.25, 0.033, 15.865], ["P", 1.612, -1.6, 16.802], ["O", 0.926, 0.896, 17.964]]}, "run_times": ["r²SCAN relaxation of a bulk crystal, in VASP, 2 runs (2 atoms): 23 to 80 s each on 16 vCPUs (AMD EPYC).", "r²SCAN bands of a bulk crystal, in VASP (2 atoms): 307 s on 16 vCPUs (AMD EPYC).", "PBEsol relaxation of a bulk crystal, in VASP, 2 runs (2 atoms): 12 to 25 s each on 16 vCPUs (AMD EPYC).", "PBEsol bands of a bulk crystal, in VASP (2 atoms): 85 s on 16 vCPUs (Intel Xeon).", "RPBE relaxation of a bulk crystal, in VASP, 2 runs (2 atoms): 9 to 28 s each on 16 vCPUs (AMD EPYC).", "RPBE bands of a bulk crystal, in VASP (2 atoms): 112 s on 16 vCPUs (AMD EPYC).", "PBEsol bands with spin–orbit coupling of a bulk crystal, in VASP (2 atoms): 344 s on 16 vCPUs (AMD EPYC).", "PBEsol relaxation of a film, in VASP, 10 runs (8 to 9 atoms): 80 to 1,426 s each on 16 vCPUs (AMD EPYC, Intel Xeon).", "r²SCAN relaxation of a film, in VASP, 3 runs (8 to 9 atoms): 517 to 1,373 s each on 16 vCPUs (AMD EPYC, Intel Xeon).", "r²SCAN single point of a film, in VASP, 7 runs (8 to 9 atoms): 209 to 1,776 s each on 16 vCPUs (AMD EPYC, Intel Xeon).", "r²SCAN bands of a film, in VASP, 2 runs (8 to 9 atoms): 948 to 3,807 s each on 16 vCPUs (Intel Xeon).", "r²SCAN single point of a bulk crystal, in VASP (2 atoms): 281 s on 16 vCPUs (Intel Xeon).", "PBEsol bands of a film, in VASP, 2 runs (8 to 9 atoms): 396 to 1,535 s each on 16 vCPUs (AMD EPYC, Intel Xeon).", "PBEsol single point of a bulk crystal, in VASP (2 atoms): 63 s on 16 vCPUs (Intel Xeon).", "RPBE bands of a film, in VASP, 2 runs (8 to 9 atoms): 259 to 1,970 s each on 16 vCPUs (AMD EPYC, Intel Xeon).", "RPBE single point of a bulk crystal, in VASP (2 atoms): 49 s on 16 vCPUs (Intel Xeon).", "PBEsol bands with spin–orbit coupling of a film, in VASP, 2 runs (8 to 9 atoms): 1,358 to 1,900 s each on 16 vCPUs (AMD EPYC).", "r²SCAN relaxation of a molecule, in VASP, 2 runs (2 atoms): 24 to 63 s each on 16 vCPUs (AMD EPYC).", "r²SCAN single point of a molecule, in VASP (2 atoms): 34 s on 16 vCPUs (AMD EPYC).", "PBEsol single point of a film, in VASP (8 atoms): 131 s on 16 vCPUs (AMD EPYC).", "PBEsol relaxation of a molecule, in VASP, 2 runs (2 atoms): 14 to 30 s each on 16 vCPUs (AMD EPYC).", "PBEsol single point of a molecule, in VASP (2 atoms): 14 s on 16 vCPUs (AMD EPYC).", "RPBE single point of a film, in VASP (8 atoms): 116 s on 16 vCPUs (Intel Xeon).", "RPBE relaxation of a molecule, in VASP, 2 runs (2 atoms): 17 to 28 s each on 16 vCPUs (AMD EPYC).", "RPBE single point of a molecule, in VASP (2 atoms): 13 s on 16 vCPUs (AMD EPYC)."]}